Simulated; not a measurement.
{"formula": "Rb2LiAlBi2", "space_group": "Ibam", "property": "spin–orbit splittings at the band edges", "method": {"name": "r²SCAN with spin–orbit coupling", "program": "dft", "known_error": "In our tests on 11 semiconductors with no atom heavier than tellurium, r²SCAN's split-off energies were typically 5% under the measured ones (in Carrier and Wei, arXiv:cond-mat/0403409), while its gaps are usually too narrow, and its spin splittings have had only one test against measurement (Sakano et al., arXiv:1205.3005)."}, "notes": ["The bands, and so the gap, were made self-consistent with spin–orbit coupling, with no atom moved.", "The crystal has an inversion, which with time reversal keeps every level twofold, so no band's spins are split.", "Coordinates of k are in the reciprocal axes of the conventional cell.", "The remaining notes are on the crystal's structure and ground state.", "The ground state's two gaps alone don't show whether spin–orbit coupling has inverted the bands.", "Without spin–orbit coupling, the gap in r²SCAN+rVV10 of a compound of Pb, Bi or Po can be far wider than the real one, as it is in PbTe and Bi₂Te₃.", "With spin–orbit coupling a gap in r²SCAN+rVV10 is usually too narrow, unless the bands are inverted, so it needn't be nearer the real one than the gap without."], "caution": "Some of these results are doubtful; see the notes after them.", "values": {"r²SCAN_gap_without_the_coupling_eV": 1.07, "r²SCAN_gap_with_the_coupling_eV": 0.54, "valence_top_at": "zone-boundary point k = (0, 1, 0)", "conduction_bottom_at": "Γ", "valence_spin_splitting_meV": 0, "valence_spin_splitting_coefficient_α_eV_Å": 0, "conduction_spin_splitting_meV": 0, "conduction_spin_splitting_coefficient_α_eV_Å": 0}, "structure": {"cell": {"a": 6.965, "b": 16.6, "c": 6.958}, "sites": [["Rb", "8j", 0.2332, 0.17, 0], ["Li", "4a", 0, 0, 0.25], ["Al", "4b", 0.5, 0, 0.25], ["Bi", "8j", 0.2282, 0.4065, 0]], "relaxed_in": "r²SCAN+rVV10", "starting_structure": "a calculated one, made by putting other elements into a structure from the Materials Project or the Crystallography Open Database and relaxing it with the learned potential PET-OMat"}, "ground_state": {"method": "r²SCAN+rVV10", "program": "dft", "energy_above_hull_meV_per_atom": 0, "magnetic_order": "none"}, "notes_on_the_results": {"notes": ["In so narrow a gap the coupling may have inverted the bands, which this calculation doesn't check.", "Without the coupling, neither edge is a threefold level that lies clear of the other bands, so no split-off energy is given."]}, "run_times": {"this_property": ["r²SCAN single point, 2 runs (12 atoms): 8 s (32 k-points) and 10 s (120 k-points) on 4 vCPUs (Intel Xeon).", "r²SCAN single point with band energies (12 atoms, 32 k-points, bands at 60 k-points): 8 s on 16 vCPUs (Intel Xeon).", "r²SCAN single point with band energies, 2 runs (12 atoms, 32 k-points): 12 s (bands at 15 k-points) and 13 s (bands at 29 k-points) on 4 vCPUs (Intel Xeon).", "r²SCAN+SOC single point with band energies (12 atoms, 32 k-points, with a search for the band edges): 3.8 min on 16 vCPUs (AMD EPYC).", "Together these used 66 vCPU-minutes."]}}